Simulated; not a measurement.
{"material": "amorphous SiO₂/largely crystalline HfO₂ with an oxide layer of 75% Ti and 25% Tb", "family": "dipole layers between amorphous silica and largely crystalline hafnia", "design": {"dopant": "Tb", "codopant": "Ti", "share": 75}, "added_cations_1e14_per_cm2": {"Tb": 1.81, "Ti": 5.44}, "method": "Learned potentials made this structure. NEP89 quenched the two films, and PET-MAD relaxed them, and then, with every mass set to 25 u, melted the middle of the stack at 5000 K, held it at 3200 K for 4.5 ps, cooled it to 1400 K in 9 ps and then to 100 K, and relaxed it. r²SCAN in our DFT code at 500 eV (PAW, Γ point, dipole correction) then relaxed it for up to 12 steps, towards 0.12 eV/Å. Atoms tagged 0 stayed where the potentials put them, and those tagged 2 moved as one body. The undoped stacks' and crystalline oxides' values were calculated beforehand in our DFT code, with the same PAW files. A threshold shift is the vacuum step of a blank, which is the same stack with a layer of HfO₂, less this stack's. The learned potential is poor for open 4f shells, so it melted Y in place of Tb, and only the DFT relaxation tells the two apart. There Tb is trivalent, with its 4f electrons held in the core, so their levels are left out of the gap.", "check_against_measurements": "This method missed its check: for six elements, differences between mean shifts were 0.32 V off, where 0.25 was allowed and predicting no change gives 0.44. That supports a large change's direction, and not its size. The other quantities are unchecked. No measured shift was compared for Tb. Measured with Ti alone, in other stacks: about +0.25 V for 1 nm of its oxide (Maeng et al., Applied Physics Letters 96, 082905, 2010).", "limits": "There is no silicon channel, gate metal or fixed charge, and the layer was put at the interface by hand. The potentials have no explicit long-range electrostatics. PET-MAD's energies favour large dipoles more than r²SCAN's do, so it probably exaggerates differences between layers. The slab's free faces can set its gap. The melt's height is fixed by an assumed volume for each oxide, which the added thickness mostly repeats.", "note": "This is one small glass. Its step scatters from glass to glass by 0.6 to 1.2 V, depending on the layer, so only the mean of many is a prediction. A state's shares are as our DFT code divides it among the atoms, and another division would give other shares.", "caution": "Some of these results are doubtful; see the notes after them.", "zero_of_the_shifts": "The blank only adds HfO₂ to HfO₂, which should shift nothing, yet its vacuum step lies 0.26 ± 0.05 V from that of the stack with no layer, for an unknown cause. So the zero of these shifts is unsure by about that much, and those from the blank were mostly more negative than the measured ones. This layer's mean shift is negative from the blank and positive from the stack with no layer, so the calculation doesn't show which way it moves a threshold.", "threshold_shift_of_all_cells_V": {"mean": -0.127, "standard_error": 0.06, "cells": 128, "mean_from_the_stack_with_no_layer": 0.138}, "r2SCAN": {"vacuum_step_hafnia_less_silica_eV": -0.972, "slab_gap_eV": 3.496, "highest_filled_state_shares": {"O": 0.94, "Si": 0.0, "Hf": 0.04, "Tb": 0.01, "Ti": 0.01}, "lowest_empty_state_shares": {"O": 0.2, "Si": 0.0, "Hf": 0.03, "Tb": 0.0, "Ti": 0.77}, "threshold_shift_V": -0.673, "largest_force_left_eV_per_angstrom": 0.081, "dopants": {"Tb": {"effective_coordination_number": 5.94, "oxygen_bond_angstrom": 2.31, "share_of_its_oxygens_on_Si": 0.09, "share_of_its_oxygens_on_Hf": 0.82}, "Ti": {"effective_coordination_number": 4.13, "oxygen_bond_angstrom": 1.853, "share_of_its_oxygens_on_Si": 0.17, "share_of_its_oxygens_on_Hf": 0.7}}, "Si_O_Si_bridges": 45, "oxygens_on_one_Si": 6, "O_O_bonds": 0}, "structure_from_the_learned_potentials": {"cell_angstrom": [10.5, 10.5, 29.0], "elements": "O Si Si O O Si Si O O Si O O Si O O O O O Si O O O O O O O O O Si O O Si O O O Si Si O O O Si O O O Si O O Si O O Si Si Si O Si O O O O Si O O Si Si Si O Si Si O O O O O O Hf O Hf Hf O O O O Hf Hf O Hf O O O O O O Hf Hf O O Hf Hf O O Hf O O Hf Hf O O O O Hf Hf O O Hf O O Hf O O O O O Hf O O Hf O Hf O Hf O O O O Hf O O O Hf O O O O Hf O O Tb O O O Ti O O O Ti O O Ti Ti O Ti Tb O O Ti O O", "tags": "01110100000101101000111101010101000000001111011110100011100101011101100111221122212122111222121122112212222111121121112212121211122222121122112111111111111111111111111", "positions_angstrom": [[0.079, 10.281, 7.682], [8.515, 3.253, 11.348], [7.583, 5.841, 10.619], [0.877, 3.503, 9.814], [1.404, 2.57, 7.479], [7.164, 3.677, 8.942], [5.028, 10.358, 7.047], [2.867, 2.865, 5.369], [10.083, 4.404, 7.702], [9.795, 4.608, 6.091], [2.537, 8.238, 8.451], [8.386, 2.989, 9.74], [1.362, 2.436, 5.857], [10.258, 7.298, 12.857], [8.592, 9.704, 11.834], [9.0, 10.304, 5.523], [8.115, 7.33, 10.756], [5.268, 10.115, 8.626], [1.043, 3.939, 8.278], [8.203, 4.44, 5.74], [8.522, 9.309, 9.291], [6.129, 5.731, 11.255], [9.938, 2.602, 11.785], [0.931, 9.289, 10.042], [4.459, 1.349, 6.743], [9.668, 2.168, 17.933], [0.972, 0.906, 5.467], [3.501, 9.753, 10.66], [0.024, 10.211, 6.045], [1.237, 5.079, 12.784], [4.045, 9.175, 6.514], [5.678, 2.62, 11.227], [6.815, 3.069, 7.523], [0.403, 8.743, 5.524], [2.076, 5.134, 7.884], [9.358, 0.05, 8.735], [3.682, 5.298, 8.106], [0.218, 3.483, 5.33], [10.279, 6.094, 5.641], [7.656, 1.917, 5.404], [4.607, 5.21, 11.217], [1.487, 9.988, 12.516], [8.562, 4.875, 11.506], [4.405, 5.96, 14.846], [0.621, 7.326, 6.264], [3.973, 5.347, 9.713], [5.218, 1.098, 11.014], [5.019, 10.176, 10.246], [6.196, 9.176, 10.764], [2.228, 7.192, 6.053], [1.958, 10.176, 10.975], [4.264, 2.882, 6.215], [7.805, 0.562, 6.269], [8.265, 0.832, 7.814], [0.412, 2.119, 10.536], [5.846, 3.26, 9.759], [7.445, 5.283, 9.079], [6.435, 10.212, 6.264], [4.238, 3.925, 7.472], [1.209, 6.651, 12.35], [4.31, 6.599, 7.352], [1.262, 6.878, 10.637], [3.308, 7.849, 7.062], [3.867, 7.009, 13.69], [1.161, 7.856, 9.246], [9.966, 1.045, 9.812], [7.058, 3.302, 5.952], [7.789, 8.908, 10.672], [3.914, 6.224, 12.23], [5.545, 3.432, 5.335], [0.199, 7.421, 7.848], [7.134, 2.666, 12.004], [2.483, 9.213, 18.074], [1.768, 4.212, 15.8], [4.231, 3.686, 22.144], [0.349, 3.689, 23.618], [5.96, 8.817, 19.485], [3.296, 7.28, 18.105], [5.646, 5.441, 21.661], [3.116, 5.436, 21.856], [2.791, 0.184, 23.667], [7.011, 0.177, 15.928], [6.894, 1.935, 23.244], [5.667, 5.086, 16.152], [8.368, 5.436, 21.856], [6.895, 8.934, 23.244], [2.049, 1.778, 17.694], [4.418, 7.118, 19.979], [7.025, 3.677, 19.656], [8.04, 7.184, 23.668], [5.6, 3.689, 23.616], [5.644, 1.939, 21.659], [0.583, 2.066, 19.374], [1.646, 8.933, 23.246], [4.447, 0.173, 16.739], [9.855, 3.685, 20.06], [1.645, 5.435, 23.247], [4.232, 7.186, 22.145], [5.075, 8.206, 17.695], [8.008, 8.157, 14.028], [1.645, 1.935, 23.244], [0.349, 0.188, 23.618], [4.239, 5.299, 17.788], [9.482, 3.686, 22.144], [9.481, 7.187, 22.144], [0.349, 7.19, 23.62], [0.394, 1.94, 21.661], [7.089, 1.825, 17.994], [1.671, 4.044, 18.87], [1.004, 8.66, 16.198], [8.217, 3.672, 18.015], [3.118, 8.935, 21.856], [4.723, 8.335, 14.004], [5.593, 5.311, 19.593], [8.041, 0.184, 23.667], [9.628, 4.807, 14.615], [0.86, 9.217, 19.556], [4.473, 0.099, 19.791], [2.79, 7.182, 23.669], [3.117, 1.937, 21.855], [6.862, 5.549, 17.966], [8.367, 8.936, 21.856], [5.794, 1.713, 16.449], [2.791, 3.685, 23.67], [1.653, 7.12, 19.371], [9.481, 0.186, 22.143], [6.978, 0.027, 19.658], [2.934, 3.562, 17.248], [4.537, 2.183, 18.137], [4.23, 0.186, 22.143], [5.599, 0.19, 23.617], [0.396, 5.44, 21.662], [8.367, 1.937, 21.854], [5.598, 7.189, 23.62], [0.391, 5.471, 19.539], [0.396, 8.939, 21.66], [1.852, 0.437, 19.758], [10.422, 9.314, 17.757], [6.896, 5.435, 23.246], [5.646, 8.939, 21.661], [9.616, 7.217, 19.943], [4.52, 3.684, 20.12], [8.041, 3.685, 23.669], [5.858, 1.896, 19.64], [7.653, 8.501, 17.985], [2.206, 7.152, 16.482], [6.088, 8.714, 15.632], [0.935, 2.22, 14.097], [7.082, 3.578, 16.275], [2.24, 7.389, 13.442], [8.829, 6.481, 14.809], [9.94, 7.374, 15.808], [7.148, 6.4, 15.553], [4.542, 3.318, 15.876], [8.215, 6.918, 18.66], [6.966, 7.042, 19.98], [4.584, 3.667, 11.835], [3.337, 0.45, 18.204], [1.171, 0.418, 14.093], [2.091, 10.187, 15.389], [9.385, 8.885, 13.24], [8.531, 0.114, 18.014], [10.194, 9.887, 14.594], [1.783, 1.296, 10.791], [0.778, 4.064, 14.295], [9.84, 0.214, 19.928], [9.422, 5.419, 18.099]]}, "structure_after_r2SCAN": {"cell_angstrom": [10.5, 10.5, 29.0], "elements": "O Si Si O O Si Si O O Si O O Si O O O O O Si O O O O O O O O O Si O O Si O O O Si Si O O O Si O O O Si O O Si O O Si Si Si O Si O O O O Si O O Si Si Si O Si Si O O O O O O Hf O Hf Hf O O O O Hf Hf O Hf O O O O O O Hf Hf O O Hf Hf O O Hf O O Hf Hf O O O O Hf Hf O O Hf O O Hf O O O O O Hf O O Hf O Hf O Hf O O O O Hf O O O Hf O O O O Hf O O Tb O O O Ti O O O Ti O O Ti Ti O Ti Tb O O Ti O O", "tags": "01110100000101101000111101010101000000001111011110100011100101011101100111221122212122111222121122112212222111121121112212121211122222121122112111111111111111111111111", "positions_angstrom": [[0.079, 10.281, 7.682], [8.426, 3.259, 11.416], [7.347, 5.834, 10.676], [0.872, 3.469, 9.807], [1.404, 2.57, 7.479], [7.071, 3.624, 8.977], [5.028, 10.358, 7.047], [2.867, 2.865, 5.369], [10.083, 4.404, 7.702], [9.795, 4.608, 6.091], [2.537, 8.238, 8.451], [8.34, 3.065, 9.8], [1.362, 2.436, 5.857], [9.963, 6.934, 12.525], [8.532, 9.583, 11.799], [9.0, 10.304, 5.523], [7.968, 7.284, 10.635], [5.268, 10.115, 8.626], [1.043, 3.939, 8.278], [8.203, 4.44, 5.74], [8.497, 9.3, 9.248], [5.914, 5.798, 11.377], [9.893, 2.659, 11.786], [0.862, 9.258, 9.976], [4.459, 1.349, 6.743], [9.445, 1.488, 17.298], [0.972, 0.906, 5.467], [3.438, 9.716, 10.542], [0.024, 10.211, 6.045], [1.065, 4.798, 12.483], [4.045, 9.175, 6.514], [5.61, 2.523, 11.248], [6.815, 3.069, 7.523], [0.403, 8.743, 5.524], [2.076, 5.134, 7.884], [9.358, 0.05, 8.735], [3.682, 5.298, 8.106], [0.218, 3.483, 5.33], [10.279, 6.094, 5.641], [7.656, 1.917, 5.404], [4.456, 5.128, 11.215], [1.556, 9.701, 12.428], [8.305, 4.888, 11.648], [4.168, 5.771, 14.621], [0.621, 7.326, 6.264], [3.976, 5.262, 9.682], [5.132, 1.004, 11.104], [4.965, 10.134, 10.232], [6.135, 9.134, 10.732], [2.228, 7.192, 6.053], [1.909, 10.103, 10.921], [4.264, 2.882, 6.215], [7.805, 0.562, 6.269], [8.265, 0.832, 7.814], [0.366, 2.11, 10.547], [5.781, 3.07, 9.747], [7.196, 5.237, 9.162], [6.435, 10.212, 6.264], [4.238, 3.925, 7.472], [0.982, 6.386, 12.154], [4.31, 6.599, 7.352], [1.168, 6.782, 10.502], [3.308, 7.849, 7.062], [3.499, 6.799, 13.538], [1.136, 7.832, 9.201], [9.883, 1.06, 9.839], [7.058, 3.302, 5.952], [7.722, 8.875, 10.596], [3.49, 6.046, 12.073], [5.545, 3.432, 5.335], [0.199, 7.421, 7.848], [7.064, 2.588, 12.032], [2.248, 8.495, 17.573], [1.576, 3.719, 15.363], [3.911, 3.006, 21.525], [0.029, 3.009, 22.999], [5.671, 8.153, 18.904], [3.02, 6.574, 17.602], [5.326, 4.761, 21.042], [2.797, 4.756, 21.237], [2.471, -0.495, 23.048], [6.87, -0.345, 15.318], [6.574, 1.255, 22.625], [5.45, 4.483, 15.588], [8.048, 4.756, 21.237], [6.575, 8.255, 22.625], [1.826, 1.138, 17.095], [4.136, 6.44, 19.412], [6.731, 3.038, 19.048], [7.72, 6.504, 23.049], [5.28, 3.009, 22.997], [5.324, 1.259, 21.04], [0.328, 1.396, 18.769], [1.326, 8.254, 22.627], [4.367, -0.511, 16.176], [9.511, 3.011, 19.409], [1.325, 4.755, 22.628], [3.912, 6.506, 21.526], [4.767, 7.541, 17.168], [7.579, 7.689, 13.633], [1.325, 1.255, 22.625], [0.03, -0.491, 22.998], [3.989, 4.635, 17.266], [9.163, 3.006, 21.525], [9.162, 6.508, 21.525], [0.029, 6.51, 23.001], [0.075, 1.26, 21.042], [6.859, 1.173, 17.438], [1.392, 3.367, 18.322], [0.751, 7.93, 15.681], [8.013, 2.996, 17.469], [2.798, 8.255, 21.237], [4.311, 8.156, 13.653], [5.334, 4.624, 18.992], [7.721, -0.495, 23.048], [9.421, 4.141, 14.166], [0.604, 8.546, 18.998], [4.186, -0.549, 19.141], [2.47, 6.503, 23.05], [2.797, 1.258, 21.236], [6.589, 4.929, 17.33], [8.047, 8.257, 21.237], [5.64, 1.158, 15.83], [2.471, 3.005, 23.051], [1.376, 6.436, 18.881], [9.161, -0.493, 21.524], [6.703, -0.655, 19.044], [2.742, 2.93, 16.763], [4.304, 1.55, 17.469], [3.91, -0.493, 21.524], [5.279, -0.49, 22.998], [0.076, 4.76, 21.043], [8.047, 1.257, 21.235], [5.279, 6.509, 23.001], [0.103, 4.814, 18.936], [0.076, 8.259, 21.041], [1.57, -0.214, 19.137], [10.144, 8.521, 17.232], [6.576, 4.755, 22.627], [5.326, 8.259, 21.042], [9.308, 6.532, 19.338], [4.217, 3.006, 19.49], [7.721, 3.005, 23.05], [5.56, 1.211, 19.016], [7.344, 7.834, 17.313], [1.796, 6.362, 16.086], [5.786, 8.243, 15.213], [0.872, 1.733, 13.793], [6.864, 2.918, 15.722], [1.836, 7.11, 13.423], [8.598, 5.805, 14.088], [9.6, 6.791, 15.148], [6.966, 5.536, 14.763], [4.32, 2.775, 15.255], [7.939, 6.271, 18.028], [6.692, 6.384, 19.356], [4.532, 3.598, 11.834], [3.07, -0.261, 17.496], [1.007, -0.042, 13.984], [1.889, 9.616, 15.253], [9.042, 8.463, 13.135], [8.287, -0.565, 17.395], [9.987, 9.428, 14.394], [1.691, 1.225, 10.829], [0.62, 3.581, 13.868], [9.56, -0.456, 19.32], [9.154, 4.773, 17.479]]}, "notes_on_the_results": {"known_limit": "Where our DFT code holds a lanthanide's 4f shell in the core, it uses pslibrary's PAW files with an added f projector. That projector was set by agreement with VASP, so a repeat in VASP isn't wholly independent. "}, "run_times": ["melt and quench of 2 cells with the learned potential PET-MAD, 64 runs (167 atoms): 2,082 to 5,155 s each on 4 vCPUs (AMD EPYC, Intel Xeon).", "r²SCAN relaxation in our DFT code, 128 runs (167 atoms): 120 to 1,335 s each on 16 vCPUs (AMD EPYC, Intel Xeon).", "HSE06 single point in our DFT code, 4 runs (167 atoms): 457 to 1,070 s each on 16 vCPUs (AMD EPYC, Intel Xeon)."]}